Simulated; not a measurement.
{"formula": "La3In2Al2", "space_group": "C2/m", "property": "Bader charges", "method": {"name": "r²SCAN, with Bader's analysis of the density", "program": "our DFT code", "known_error": "In our tests on over 100 crystals, our DFT code's and VASP's mean charges of an element differed by 0.01 e in the median, and by about 0.3 e at most, in perchlorates, where our DFT code's match a calculation with all the electrons."}, "notes": ["Sites are numbered by element in the order of the structure's list, and are given only where an element's atoms differ by 0.05 e or more.", "A Bader charge is not an oxidation state: in a salt it's usually smaller, and in an alloy it also counts how the atoms share the space.", "Our own script averages the atoms' charges, and gives any maximum of the density on a bond between two like atoms of a non-metal or metalloid to those atoms.", "Electrons between the atoms, as in an electride, count as an atom's unless the density has a maximum there."], "caution": "The crystal's structure or ground state is in some doubt; see the notes after the results.", "values": {"mean_charges_e": {"La": 1.3, "In": -1.32, "Al": -0.63}, "charges_of_unlike_sites_e": {"La1": 1.37, "La2": 1.26}, "mean_basin_volumes_Å3": {"La": 27.2, "In": 37.8, "Al": 25.5}}, "structure": {"cell": {"a": 12.096, "b": 4.382, "c": 8.594, "beta": 113.8}, "sites": [["La", "2a", 0, 0, 0], ["La", "4i", 0.1906, 0, 0.6455], ["In", "4i", 0.4716, 0, 0.6674], ["Al", "4i", 0.3078, 0, 0.061]], "relaxed_in": "r²SCAN", "starting_structure": "a calculated one from the Alexandria database"}, "ground_state": {"method": "r²SCAN", "program": "our DFT code", "energy_above_hull_meV_per_atom": 53, "magnetic_order": "ferromagnetic"}, "notes_on_the_results": {"notes": ["The remaining notes are on the crystal's structure and ground state.", "DFT often gives a metal weak moments that the real one lacks, so this one's may not be real."]}, "run_times": {"this_property": ["Our DFT code, r²SCAN single point with Bader charges (7 atoms, 480 k-points, spin-polarised): 48 s on 16 vCPUs (AMD EPYC)."]}}